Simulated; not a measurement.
{"formula": "Rb4HgCl6", "space_group": "R-3c", "property": "relaxed structure and formation energy", "method": {"name": "r²SCAN+rVV10", "program": "dft"}, "notes": ["A learned potential took the relaxation's first steps, and DFT finished it. No distortion of lower symmetry was looked for, except any that an order of spins or orbitals brings, so the crystal may be unstable against one.", "The values with spin–orbit coupling rest on a further run, with no atom moved. All the others leave it out.", "The hull is built from a list of measured and predicted phases of these elements, in the same method. Most of those were relaxed by a learned potential and then loosely by DFT, which in a few left the potential's cell as it was.", "A label such as Rb1 counts that element's sites, in the structure's order.", "The formation energy is relative to bcc Rb, solid Hg and Cl₂ molecules.", "Our list of phases has no other structure of this formula, so none was compared.", "The gap of a halide in r²SCAN+rVV10 is typically 25 to 35% too narrow, by our tests."], "structure": {"cell": {"a": 12.351, "c": 15.501}, "sites": [["Rb", "6a", 0, 0, 0.25], ["Rb", "18e", 0.3774, 0, 0.25], ["Hg", "6b", 0, 0, 0], ["Cl", "36f", 0.0301, 0.1919, 0.3992]], "relaxed_in": "r²SCAN+rVV10", "before_relaxation": {"source": "a guess, made by putting other elements into another crystal's structure, and relaxing or resizing it with learned potentials", "space_group": "R-3c", "cell": {"a": 12.543, "c": 15.585}, "sites": [["Rb", "6a", 0, 0, 0.25], ["Rb", "18e", 0.3756, 0, 0.25], ["Hg", "6b", 0, 0, 0], ["Cl", "36f", 0.0284, 0.1893, 0.3992]]}}, "values": {"formation_energy_eV_per_atom": -1.928, "energy_above_hull_meV_per_atom": 0, "cohesive_energy_eV_per_atom": 3.01, "band_gap_eV": 3.18, "gap_is_direct": false, "least_direct_gap_eV": 3.34, "density_g_per_cm3": 3.67, "volume_Å3_per_atom": 31.03, "magnetic_order": "none", "formation_energy_with_spin_orbit_eV_per_atom": -1.924, "band_gap_with_spin_orbit_eV": 3.15, "least_direct_gap_with_spin_orbit_eV": 3.29, "dimensions_of_bonding": 3, "is_polar": false, "nearest_neighbours_Å": {"Hg–Cl": 2.7, "Rb–Cl": 3.2}, "neighbours": {"Rb1": "6 Cl at 3.20 Å [distorted RbCl₆ trigonal prism]", "Rb2": "8 Cl at 3.31 to 3.43 Å", "Hg": "6 Cl at 2.70 Å [HgCl₆ octahedron]", "Cl": "1 Hg at 2.70 Å and 5 Rb at 3.20 to 3.43 Å"}, "shortest_distances_of_other_pairs_Å": {"Rb–Hg": 3.88}, "lowest_mixture_of_other_formulas": [{"formula": "RbCl", "space_group": "Pm-3m", "share_of_atoms": 0.545, "formation_energy_eV_per_atom": -2.282, "structure_is_from": "the Materials Project"}, {"formula": "RbHgCl3", "space_group": "Pnma", "share_of_atoms": 0.455, "formation_energy_eV_per_atom": -1.474, "structure_is_by_analogy": true}], "energy_above_that_mixture_meV_per_atom": -13}, "notes_on_the_results": {"notes": ["The RbCl in the mixture lies 5 meV per atom below its usual form, which is in space group Fm-3m (COD 9009736).", "The relaxed crystal is itself among the listed phases, one built by analogy with a form of Rb₄CdCl₆.", "No moments survive from a start with parallel spins.", "The band gap is indirect, from the zone-boundary point k = (0, 0.5, 1) to Γ. The least direct gap lies at Γ. Here k is in the reciprocal axes of the conventional cell."], "on_the_method": {"known_error": "On compounds with a large volume per atom in our tests, it missed measured formation enthalpies by 0.06 eV per atom and volumes by 1.7% on average. Its competing phases and elements may have used any of our builds. Put on one zero, their energies agreed within 0.13 meV per atom in nine of ten, but about one magnetic run in fifty ended in another state."}}, "run_times": {"relaxation_and_ground_state": ["The learned potential PET-MAD, first guess at the structure, which DFT may not use (22 atoms): 8 s on 4 vCPUs (Intel Xeon).", "r²SCAN+rVV10 single point, 2 runs (22 atoms): 11 s (54 k-points) and 18 s (3×3×3 k-mesh, spin-polarised) on 16 vCPUs (Intel Xeon).", "r²SCAN+rVV10 single point (22 atoms, 3×3×3 k-mesh): 18 s on 4 vCPUs (Intel Xeon).", "r²SCAN+rVV10 relaxation (22 atoms, 3×3×3 k-mesh, 5 steps): 12 s on 16 vCPUs (Intel Xeon).", "r²SCAN+rVV10 single point with band energies, 2 runs (22 atoms, 3×3×3 k-mesh): 14 s (bands at 9 k-points) and 18 s (bands at 28 k-points) on 16 vCPUs (Intel Xeon).", "r²SCAN+rVV10+SOC single point with band energies (22 atoms, 3×3×3 k-mesh, bands at 10 k-points): 31 s on 16 vCPUs (Intel Xeon).", "Together these used 29 vCPU-minutes."]}}